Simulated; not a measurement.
{"formula": "AcScIrO6", "space_group": "P312", "property": "band gap", "method": {"name": "HSE06, without phonons or spin–orbit coupling", "program": "dft", "known_error": "In our one test on a magnet of a 4d or 5d metal HSE06's gap was about 2 eV wider than the measured one, and in 44 magnetic insulators of 3d metals it missed by 0.7 eV on average."}, "notes": ["Whether the gap is direct is judged in the zone of the magnetic cell, which is twice as large as the crystal's primitive cell and folds its bands.", "Spin–orbit coupling, which is left out, may change this gap.", "The remaining notes are on the crystal's structure and ground state.", "The magnetic orders were compared without spin–orbit coupling, which is strong on Ir, and can change which is lowest.", "r²SCAN can choose the wrong magnetic order, or give one to a crystal that really has none."], "values": {"band_gap_eV": 2.15, "gap_type": "indirect", "least_direct_gap_eV": 2.21, "band_gap_with_spin_orbit_eV": null}, "structure": {"cell": {"a": 5.318, "c": 5.347}, "sites": [["Sc", "1a", 0, 0, 0], ["Ac", "1d", "1/3", "2/3", 0.5], ["Ir", "1e", "2/3", "1/3", 0], ["O", "6l", 0.3565, 0.0488, 0.794]], "relaxed_in": "r²SCAN", "starting_structure": "a calculated one from the Alexandria database"}, "ground_state": {"method": "r²SCAN", "program": "dft", "energy_above_hull_meV_per_atom": 9, "band_gap_eV": 0.96, "band_gap_with_spin_orbit_eV": 0.63, "magnetic_order": "antiferromagnetic"}, "notes_on_the_results": {"notes": ["HSE06 with spin–orbit coupling isn't set up here for magnets. The change that the coupling makes in r²SCAN would leave a gap of 1.82 eV, but what it does to this partly filled shell there needn't hold in HSE06."]}, "run_times": {"this_property": ["HSE06 single point with band energies (18 atoms, 32 k-points, bands at 1 k-point, spin-polarised): 73 s on 32 vCPUs (Intel Xeon)."]}}